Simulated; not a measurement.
{"formula": "La8GeSe3S4", "space_group": "R-3m", "property": "surface energy and work function", "of": {"face": "(0 0 0 1)", "terminations": ["half a plane of S, with 4 La at 1.65 Å beneath it as cut", "half a plane of S, with 4 La at 1.65 Å beneath it as cut"]}, "method": {"name": "r²SCAN+rVV10 on a slab", "program": "dft", "known_error": "In our r²SCAN tests, work functions were 0.2 eV too low on average and up to 0.7 (37 faces of 16 crystals), and five elements' mean surface energies within 21% of measurement; compounds' are untested."}, "notes": ["The surface stress is rough: in our test on one face of a metal, it went from 0.8 to 1.9 N/m with the mesh and the thickness.", "The cut leaves half of one plane on each side, and a face that ends in a whole plane can have very different values.", "The cut breaks 19.2 La–S (2.94 to 3.00 Å) bonds per nm², for the two new faces together.", "The slab's two sides end in the same planes, but their atoms may lie differently, so its energy and stress are their means, and any pair of numbers has one for each.", "The slab is bare and stoichiometric. A learned potential (PET-OMat) chose its cut and starting positions, from which r²SCAN+rVV10 relaxed it, with its middle held. A reconstruction may have been missed, and no other thickness was tried."], "values": {"mean_surface_energy_J_per_m2": 1.34, "work_function_eV": [3.83, 3.86], "mean_tensile_surface_stress_averaged_over_directions_N_per_m": -0.1, "outer_atoms_move_out_from_slab_middle_A": [{"S": -0.22}, {"S": -0.24}]}, "structure": {"cell": {"a": 8.49, "c": 20.772}, "sites": [["La", "6c", 0, 0, 0.2447], ["La", "18h", 0.1638, 0.8362, 0.0866], ["Ge", "3a", 0, 0, 0], ["Se", "9e", 0.5, 0, 0], ["S", "3b", 0, 0, 0.5], ["S", "9d", 0.5, 0, 0.5]], "relaxed_in": "r²SCAN+rVV10", "starting_structure": "a calculated one from the Alexandria database", "slab": {"atoms": 32, "thickness_A": 13.8, "surface_cell": {"a": 8.49, "b": 8.49, "gamma": 120.0}}}, "ground_state": {"method": "r²SCAN+rVV10", "program": "dft", "energy_above_hull_meV_per_atom": 12, "magnetic_order": "none"}, "notes_on_the_results": {"notes": ["Another cut of this face gives 1.46 J/m², as the mean of its two sides."]}, "run_times": {"this_property": ["The learned potential PET-OMat, first guess at the structure, which DFT may not use (16 atoms): 10 s on 4 vCPUs (AMD EPYC).", "The learned potential PET-OMat, screening and relaxations of candidate slabs, 3 runs (at most 112 atoms): from 26 s (1 face) to 2.2 min (12 faces) on 16 vCPUs, summing to 3.2 min.", "r²SCAN+rVV10 relaxation in a fixed cell, 5 runs (32 atoms, 25 k-points, cell with vacuum): from 68 s (5 steps) to 2.8 min (6 steps) on 16 vCPUs (Intel Xeon), summing to 9.5 min.", "r²SCAN+rVV10 single point, 8 runs: from 32 s (16 atoms, 490 k-points) to 2.2 min (16 atoms, 539 k-points) on 16 vCPUs, summing to 11 min.", "Together these used 6.4 vCPU-hours.", "These runs were for 5 cuts of its faces together."]}}